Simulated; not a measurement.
{"formula": "TlI", "space_group": "Pm-3m", "property": "the optical frequencies, with the atoms that move in each", "method": {"name": "lattice dynamics at Γ, starting from the crystal as relaxed in PBEsol", "program": "our DFT code", "run_in": "PBEsol", "as_run": ["Our DFT code calculated the vibrations at Γ by perturbation theory in PBEsol, for the relaxed crystal."], "in_general": "The harmonic frequencies at the zone centre of the primitive cell are calculated in the ground state's own method and magnetic order, for a metal or an insulator. They leave out the longitudinal shift, anharmonicity and the rest of the zone, so they can't show that a crystal is stable. Against 15 or more crystals' measurements, r²SCAN's and HSE06's highest frequency was typically 2 or 3% off, more if soft. Our DFT code gives the force constants, or VASP the forces on displaced atoms, from which our own scripts take them. The scripts impose the crystal's symmetry and the acoustic sum rule, and find the modes."}, "notes": ["Our DFT code calculated the vibrations at Γ by perturbation theory in PBEsol, for the relaxed crystal."], "values": {"lowest_optical_vibration_at_Γ_in_cm⁻¹": 32, "highest_vibration_at_Γ_without_the_longitudinal_shift_in_cm⁻¹": 32}, "structure": {"cell": {"a": 4.136}, "sites": [["Tl", "1a", 0, 0, 0], ["I", "1b", 0.5, 0.5, 0.5]], "relaxed_in": "PBEsol", "starting_structure": "a calculated one from the Materials Project"}, "notes_on_the_results": {"notes": ["Optical vibrations at Γ in cm⁻¹: 32 (×3). Its kinetic energy is 62% I and 38% Tl. In a polar crystal these are the transverse frequencies.", "Each element's frequency in cm⁻¹, if one of its atoms moved in every primitive cell, all in step, with the other atoms held, as a root mean square over sites and directions: Tl 20 and I 25. The root mean square of all the frequencies at Γ, with the three acoustic ones as zero, is 22 cm⁻¹."]}, "run_times": {"this_calculation": ["Our DFT code, PBEsol DFPT Γ-point phonons with their ground state (2 atoms, 256 k-points): 6 s on 4 vCPUs (Intel Xeon)."]}}